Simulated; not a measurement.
{"formula": "Sr2Si", "space_group": "Pnma", "property": "point defect", "of": {"defect": "Al on Si's site"}, "method": {"name": "HSE06 supercell at one k-point, with the atoms held where r²SCAN left them after a search in PBEsol, and corrected for its size", "program": "VASP 6.6.1, with our DFT code for the band gap and the permittivities, and pydefect 0.10.1 for the correction", "known_error": "Only two deep acceptors' levels were checked, which were 0.06 and 0.13 eV deeper than measured."}, "notes": ["Charges from +1 to −1 were calculated, in a supercell of 48 atoms whose images lie 12.6 Å apart. There, at one mean-value k-point, away from Γ, VASP relaxed nine defect structures with PBEsol, and then, with r²SCAN, the best at each charge that the defect held. A relaxation stops, often at its first step in the second functional, once it is predicted to gain under 4 meV more in the first or 8 meV in the second, and that gain is counted. One that runs out of steps may have up to 50 meV left. The size correction (after Kumagai and Oba) uses a static permittivity of 22 to 26 by axis.", "Each charge's spin was chosen at a k-point that splits degenerate levels, and in PBEsol unless another came close there, so a higher one may be the true one. Only the nearest neighbours are listed, so longer bonds may be left out."], "structure": {"cell": {"a": 8.132, "b": 5.142, "c": 9.58}, "sites": [["Sr", "4c", 0.0187, 0.25, 0.1739], ["Sr", "4c", 0.1506, 0.25, 0.5785], ["Si", "4c", 0.2532, 0.25, 0.8985]], "relaxed_in": "r²SCAN", "starting_structure": "a measured one from the Crystallography Open Database"}, "values": {"host_band_gap_eV": 0.82, "stable_charges": [1, 0, -1], "transition_levels": [{"charges": "+1/0", "above_valence_band_eV": 0.14, "below_conduction_band_eV": 0.68}, {"charges": "0/-1", "above_valence_band_eV": 0.5, "below_conduction_band_eV": 0.32}]}, "ground_state": {"method": "r²SCAN", "program": "our DFT code", "energy_above_hull_meV_per_atom": 0, "magnetic_order": "none"}, "notes_on_the_results": {"notes": ["VASP then ran HSE06 on three of the defect's structures and on the perfect cell, with the atoms held. Those are the states that were stable in r²SCAN or might become so, and the hybrid hasn't tested any other charge. The valence-band top is the perfect cell's highest level, moved by r²SCAN's step from its k-point to the true top, and the gap of 0.8 eV is HSE06's by our DFT code.", "As the Fermi level rises through the gap, the defect's charge goes from +1 to 0, then −1. (+1/0) lies 0.14 eV above the valence-band top and 0.68 eV below the conduction-band bottom. (0/−1) lies 0.50 eV above the valence-band top and 0.32 eV below the conduction-band bottom.", "Counting from the valence-band top, the study from r²SCAN's energies, in the same gap, has (+1/0) at 0.21 eV; (0/−1) at 0.60 eV.", "At a charge of −1, it has 9 Sr at 3.20 to 3.78 Å, where Si had 9 Sr at 3.18 to 3.83 Å. At a charge of 0, with one unpaired electron and 43% of the atoms' spin on one Al and one Sr, it has 9 Sr at 3.24 to 3.80 Å, where Si had 9 Sr at 3.18 to 3.83 Å. At a charge of +1, with two unpaired electrons, it has 9 Sr at 3.20 to 3.86 Å, where Si had 9 Sr at 3.18 to 3.83 Å.", "The remaining notes are on the crystal's structure and ground state.", "At its size, the gap in r²SCAN is typically 20 to 40% too narrow, by our tests, and can be under half the real one."]}, "run_times": {"this_property": ["Our DFT code, r²SCAN single point (12 atoms, 24 k-points): 4 s on 4 vCPUs (Intel Xeon 6975P-C).", "Our DFT code, HSE06 single point with band energies (12 atoms, 54 k-points, bands at 3 k-points): 86 s on 32 vCPUs (AMD EPYC).", "Our DFT code, r²SCAN single point with band energies (12 atoms, 54 k-points, bands at 4 k-points): 6 s on 4 vCPUs (AMD EPYC 9R45).", "Our DFT code, r²SCAN DFPT Γ-point phonons, permittivity and Born charges with their ground state (12 atoms, 108 k-points, further k-points of its own for the field's response): 5.6 min on 4 vCPUs (Intel Xeon 6975P-C).", "pydefect, finite-size charge corrections, 11 runs: 2 to 3 s each on 4 vCPUs (AMD EPYC), summing to 27 s.", "Its runs, timed or not, include those on the perfect crystal, and the semilocal search for the defect's structures."]}}